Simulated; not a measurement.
{"formula": "Tl3WF7", "space_group": "R3m", "property": "magnetic ground state among collinear orders", "method": {"name": "r²SCAN+U (U = 3 eV on W)", "program": "dft", "known_error": "On oxides and halides with a U in our tests, it told rightly whether a magnet has a net moment or is an antiferromagnet in 158 of 184, missed measured ordered moments by 0.3 μB on average, and gave an order to 10 of 11 that really have none. Its competing phases and elements may have used any of our builds. Put on one zero, their energies agreed within 0.13 meV per atom in nine of ten, but about one magnetic run in fifty ended in another state."}, "notes": ["The moments are spins alone, and a site's is that within a sphere whose radius is about 0.4 of its atom's shortest bond. That holds only a third to three quarters of a 4d or 5d ion's spin.", "The values with spin–orbit coupling rest on a further run, with no atom moved and the spins started along c. All the others leave it out.", "The gap in r²SCAN+U may be too narrow, but a U on Mo or W can also open a gap in a crystal that is really a metal.", "The magnetic orders were compared without spin–orbit coupling, which is strong on W, and can change which is lowest."], "caution": "Some of these results are doubtful; see the notes after them.", "structure": {"cell": {"a": 8.044, "c": 10.942}, "sites": [["Tl", "9b", 0.1567, 0.8433, 0], ["W", "3a", 0, 0, 0.6275], ["F", "3a", 0, 0, 0.438], ["F", "9b", 0.112, 0.888, 0.7411], ["F", "9b", 0.1905, 0.8095, 0.2397]], "relaxed_in": "r²SCAN+U (U = 3 eV on W)", "starting_structure": "a calculated one from the Alexandria database"}, "values": {"magnetic_order": "ferromagnetic", "kind_of_order_is_decided_in_this_method": false, "net_moment_μB_per_formula_unit": 2.0, "magnetisation_T": 0.11, "site_moments_μB": {"W": 0.97}, "with_spin_orbit": {"sizes_of_spin_moments_μB": {"W": 0.95}, "net_spin_moment_μB_per_formula_unit": 1.96}, "without_it_on_the_same_k_points": {"sizes_of_spin_moments_μB": {"W": 0.97}, "net_spin_moment_μB_per_formula_unit": 2.0}, "list_of_orders": [{"order": "parallel spins", "energy_meV_per_magnetic_atom": 0}, {"order": "spins opposed in 1/3 of the W–W pairs at 5.91 Å", "energy_meV_per_magnetic_atom": 0.1}, {"order": "spins opposed in all of the W–W pairs at 5.91 Å", "energy_meV_per_magnetic_atom": 0.1}, {"order": "spins opposed in 2/3 of the W–W pairs at 5.91 Å", "energy_meV_per_magnetic_atom": 0.1}]}, "ground_state": {"method": "r²SCAN+U", "program": "dft", "energy_above_hull_meV_per_atom": 0}, "notes_on_the_results": {"notes": ["By their coarse meshes of k-points, the list's energies can be several meV off.", "The lowest orders that were compared lie within 1 meV per magnetic atom of each other, so in this method the crystal would order only below about 10 K, if at all, unless other pairs of spins couple more strongly.", "The magnetic order is undecided, since the lowest states are too close to rank with confidence. One of them has opposed spins and no net moment, and the values are for another.", "This is the lowest state found from five collinear starts. The list's distances and energies, per W, are from rougher runs with fewer k-points, on the structure relaxed from parallel spins. With the full k-points, and relaxed only where that promised a gain, the best other state lies 0.1 meV per W higher. The gap depends on the order: in r²SCAN+U and on the same k-points, another state, with opposed spins and no net moment, has a gap that is 0.15 eV wider. In the rougher runs, an opposed order at +0.1 meV per W has a gap in r²SCAN+U that is 0.21 eV wider than parallel spins'. The list leaves out the state without moments, which lies at +2224.", "The electrons with a U may settle in several states, and this is the lowest that a search found in this cell."]}}